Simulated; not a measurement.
{"formula": "Au5In", "space_group": "C2/m", "property": "relaxed structure and formation energy", "method": {"name": "r²SCAN", "program": "dft", "known_error": "On alloys and other crystals with few anions or none in our tests, it missed measured formation enthalpies by 0.05 eV per atom and volumes by 1.5% on average. Its competing phases and elements may have used any of our builds. Put on one zero, their energies agreed within 0.13 meV per atom in nine of ten, but about one magnetic run in fifty ended in another state."}, "notes": ["A learned potential took the relaxation's first steps, and DFT finished it. No distortion of lower symmetry was looked for, except any that an order of spins or orbitals brings, so the crystal may be unstable against one.", "The values with spin–orbit coupling rest on a further run, with no atom moved. All the others leave it out.", "The hull is built from a list of measured and predicted phases of these elements, in the same method. Most of those were relaxed by a learned potential and then loosely by DFT, which in a few left the potential's cell as it was.", "In our tests the cohesive energies of 22 transition metals missed by 0.4 eV per atom on average, and a compound carries its elements' errors in proportion.", "The states at the Fermi level are averaged over about 0.1 eV.", "A label such as Au1 counts that element's sites, in the structure's order.", "The formation energy is relative to fcc Au and tetragonal In."], "values": {"formation_energy_eV_per_atom": -0.09, "energy_above_hull_meV_per_atom": 5, "cohesive_energy_eV_per_atom": 3.34, "band_gap_eV": 0.0, "states_at_fermi_level_per_eV_per_atom": 0.29, "unenhanced_sommerfeld_coefficient_mJ_per_K2_per_mol_of_atoms": 0.69, "density_g_per_cm3": 16.82, "volume_Å3_per_atom": 18.09, "magnetic_order": "none", "formation_energy_with_spin_orbit_eV_per_atom": -0.087, "band_gap_with_spin_orbit_eV": 0.0, "states_at_fermi_level_with_spin_orbit_per_eV_per_atom": 0.31, "dimensions_of_bonding": 3, "is_polar": false, "nearest_neighbours_Å": {"Au–In": 2.91, "Au–Au": 2.92}, "neighbours": {"Au1": "10 Au (8 at 2.93 and 2 at 3.00 Å) and 2 In at 2.95 Å [cuboctahedron]", "Au2": "9 Au at 2.92 to 2.99 Å and 3 In (1 at 2.93 and 2 at 2.99 Å) [cuboctahedron]", "Au3": "2 In at 2.91 Å and 10 Au at 2.92 to 3.00 Å [cuboctahedron]", "In": "12 Au at 2.91 to 2.99 Å [cuboctahedron]"}, "lowest_mixture_of_other_formulas": [{"formula": "Au10In3", "space_group": "P6_3/m", "share_of_atoms": 0.722, "formation_energy_eV_per_atom": -0.131, "structure_is_from": "the Materials Project"}, {"formula": "Au", "share_of_atoms": 0.278}], "energy_above_that_mixture_meV_per_atom": 5}, "structure": {"cell": {"a": 9.423, "b": 4.134, "c": 5.91, "beta": 109.4}, "sites": [["Au", "2a", 0, 0, 0], ["Au", "4i", 0.3295, 0, 0.669], ["Au", "4i", 0.3379, 0, 0.1674], ["In", "2c", 0, 0, 0.5]], "relaxed_in": "r²SCAN", "before_relaxation": {"source": "a calculated one from the Alexandria database", "space_group": "C2/m", "cell": {"a": 9.692, "b": 4.197, "c": 5.864, "beta": 110.02}, "sites": [["Au", "2a", 0, 0, 0], ["Au", "4i", 0.3319, 0, 0.6672], ["Au", "4i", 0.3356, 0, 0.1657], ["In", "2c", 0, 0, 0.5]]}}, "notes_on_the_results": {"notes": ["Another structure of this formula, one from Alexandria in space group R32, lies 5 meV per atom below the crystal, which counts as a tie, and has nearly the same volume.", "No lower state came from starting with parallel spins."]}, "run_times": {"relaxation_and_ground_state": ["The learned potential PET-MAD, first guess at the structure, which DFT may not use (6 atoms): 16 s on 4 vCPUs (AMD EPYC).", "r²SCAN single point, 4 runs (6 atoms): from 10 s (288 k-points, light settings) to 15 s (288 k-points, spin-polarised, light settings) on 4 vCPUs (AMD EPYC), summing to 51 s.", "r²SCAN single point (6 atoms, 972 k-points): 10 s on 16 vCPUs (AMD EPYC).", "r²SCAN relaxation, 2 runs (6 atoms): 12 s (405 k-points, 8 steps) and 20 s (972 k-points, 6 steps) on 16 vCPUs (AMD EPYC).", "r²SCAN single point with band energies (6 atoms, 480 k-points, bands at 543 k-points): 12 s on 16 vCPUs (AMD EPYC).", "r²SCAN single point with density of states (6 atoms, 240 k-points, 1,920-point k-mesh for the density of states): 8 s on 16 vCPUs (AMD EPYC).", "r²SCAN+SOC single point with density of states (6 atoms, 240 k-points, 1,920-point k-mesh for the density of states): 36 s on 16 vCPUs (AMD EPYC).", "Together these used 31 vCPU-minutes."]}}